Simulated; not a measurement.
{"formula": "Y3Cu2B2N3", "space_group": "I4/mmm", "property": "electric field gradients and quadrupole couplings", "method": {"name": "r²SCAN", "program": "dft", "known_error": "In our tests on 74 crystals, 83 quadrupole couplings of various elements lay typically 10% from the measured ones, and within 25% four times in five, though small ones can be far off."}, "notes": ["The gradients are for atoms at rest. Vzz is the tensor's principal value of largest size. A coupling is the size of eQVzz/h, for the isotope's tabulated quadrupole moment Q (Stone, IAEA, INDC(NDS)-0833, 2021). A site's number counts its element's sites in the structure's order."], "values": {"sites": {"Y1": {"Vzz_1e21_V_per_m2": -1.43, "asymmetry": 0.0}, "Y2": {"Vzz_1e21_V_per_m2": -1.44, "asymmetry": 0.0}, "Cu": {"Vzz_1e21_V_per_m2": -2.26, "asymmetry": 0.0, "Vzz_axis": "along c", "isotope": "63Cu", "quadrupole_coupling_size_MHz": 12.0, "highest_NQR_line_MHz": 6.01}, "B": {"Vzz_1e21_V_per_m2": -1.66, "asymmetry": 0.0, "isotope": "11B", "quadrupole_coupling_size_MHz": 1.63, "highest_NQR_line_MHz": 0.814}, "N1": {"Vzz_1e21_V_per_m2": 1.06, "asymmetry": 0.0, "isotope": "14N", "quadrupole_coupling_size_MHz": 0.522, "highest_NQR_line_MHz": 0.391}, "N2": {"Vzz_1e21_V_per_m2": -1.71, "asymmetry": 0.0, "isotope": "14N", "quadrupole_coupling_size_MHz": 0.847, "highest_NQR_line_MHz": 0.635}}}, "structure": {"cell": {"a": 3.481, "c": 20.418}, "sites": [["Y", "2a", 0, 0, 0], ["Y", "4e", 0, 0, 0.3786], ["Cu", "4d", 0, 0.5, 0.25], ["B", "4e", 0, 0, 0.1847], ["N", "2b", 0, 0, 0.5], ["N", "4e", 0, 0, 0.1141]], "relaxed_in": "r²SCAN", "starting_structure": "a calculated one from the Alexandria database"}, "ground_state": {"method": "r²SCAN", "program": "dft", "energy_above_hull_meV_per_atom": 51, "magnetic_order": "none"}, "notes_on_the_results": {"notes": ["By Löwdin's projections, Cu's d orbitals hold 9.61 electrons, and dxy + dx²−y² − (dxz + dyz)/2 − dz² is +0.03, with z along the axis of Vzz. These counts move charge from anions to cations, so they compare only between sites with like neighbours, and to about 0.03 electron. A positive imbalance makes Vzz more positive, but uneven p orbitals, which aren't counted, often outweigh it.", "At Y1, Y2, B, N1 and N2, a coarser mesh of k-points may change the gradient by up to a quarter, or by 0.04 × 10²¹ V/m² where it is small."]}, "run_times": {"this_property": ["r²SCAN single point with electric field gradients (10 atoms, 3,136 k-points): 14 s on 16 vCPUs (AMD EPYC).", "r²SCAN single point with electric field gradients (10 atoms, 1,600 k-points): 24 s on 4 vCPUs (AMD EPYC).", "r²SCAN single point (10 atoms, 800 k-points): 18 s on 4 vCPUs (AMD EPYC).", "Together these used 6.5 vCPU-minutes."]}}